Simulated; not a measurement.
{"material": "C2/m Ni₃Sn₄(001) on Fm-3m TbTe(100)", "family": "joints between two conductors", "design": {"substrate": "TbTe", "film": "Ni3Sn4", "fit": 1}, "method": "One abrupt interface between two stoichiometric slabs in vacuum, at 0 K, with the film strained to the substrate. Indices are on the axes of each space group's standard setting. Each crystal was relaxed beforehand in r²SCAN+rVV10 in VASP. The learned potential PET-MAD ranked its faces and endings, and with D3 chose the arrangement, and but for magnetic metals and some other magnets set the film's thinning and inner displacements and each slab's far face, which DFT holds as they are. r²SCAN+rVV10 in our DFT code (PAW, 480 eV, dipole correction) relaxed up to 6 Å on each side of the interface, and the same atoms of each slab alone, for up to three pairs of endings. The values are those of the pair with the highest work of separation less the cost of its two cuts, which is the potential's less what the bare slabs gain in DFT.", "check_against_measurements": {"summary": "The works were compared with published values for 30 pairs. The 6 pairs of solid elements, whose values rest on estimated surface energies, were 0.27 J/m² off (root mean square), but the 24 of a metal on a carbide, nitride or boride, mostly measured as liquid drops and then raised by 28% (the median by which the solid metals' calculated surface energies exceed their liquids' measured surface tensions), were 1.3 J/m² too high on average, and their differences hardly beat predicting none (1.15 against 1.26 J/m²). The work functions of 41 faces, nearly all of elements, were 0.31 eV off, and 0.11 eV too low on average. Works between other compounds, and the distance, are unchecked. About a fifth of the library was added after this comparison: most of its magnets, ordered alloys and semimetals, every crystal of over 24 atoms, and those with Pr, Nd or a noble gas.", "properties": {"work of separation": {"bar": "missed, with an error in a change of 1.18 J/m², against a bar of 0.45 and 1.44 for predicting no change", "least_change_taken_as_resolved": "1.45 J/m²"}, "contact potential": {"bar": "missed, with an error in a change of 0.41 eV, against a bar of 0.30 and 0.82 for predicting no change", "least_change_taken_as_resolved": "0.45 eV"}}}, "known_limit": "Where our DFT code holds a lanthanide's 4f shell in the core, it uses pslibrary's PAW files with an added f projector. That projector was set by agreement with VASP, so a repeat in VASP isn't wholly independent.", "warnings": ["The 4f electrons of Tb are held in the core, as for a trivalent atom, by pslibrary's PAW files with an added f projector that was set by agreement with VASP.", "Nothing tests how far the two crystals would react in time, or whether this interface could be grown. Other faces, endings or oxygen contents can give very different values."], "caution": "Some of these results are doubtful; see the notes after them.", "substrate": {"formula": "TbTe", "space_group": "Fm-3m", "lattice_lengths_A": [6.145, 6.145, 6.145], "face": "(100)", "cells_in_the_ending": 1, "outer_planes_before_relaxing": "TbTe, TbTe at 3.1 Å", "on_the_relaxed_bare_face": "each element's outermost atom lies at a depth of 0.0 Å for Te and 0.7 Å for Tb", "bare_work_function_eV": 3.34}, "film": {"formula": "Ni3Sn4", "space_group": "C2/m", "lattice_lengths_A": [12.135, 4.041, 5.201], "face": "(001)", "cells_in_the_ending": 1, "outer_planes_before_relaxing": "NiSn, Sn at 0.7 Å, Ni at 1.7 Å, Sn at 2.6 Å", "on_the_relaxed_bare_face": "each element's outermost atom lies at a depth of 0.0 Å for Sn and 0.1 Å for Ni", "note": "The lattice lengths are the unstrained crystal's, and the bare levels the strained film's.", "bare_work_function_eV": 4.42}, "fit": "3 cells of Ni₃Sn₄(001) on 4 of TbTe(100), with [130] along [011], in 75.5 Å² and 95 atoms; the film is strained by +1.4% and +1.3% in the plane and −0.9% along its normal", "values": {"work_of_separation_J_per_m2": 1.42, "shortest_distance_across_A": 2.62, "contact_potential_eV": 1.08}, "standard_errors": {}, "definitions": {"work_of_separation_J_per_m2": "The energy to part the interface into two relaxed slabs, with the film still strained.", "shortest_distance_across_A": "The shortest distance between an atom of the substrate and one of the film.", "contact_potential_eV": "The film's work function less the substrate's, on the bare faces that join."}, "search": ["the learned potential PET-MAD, with D3's dispersion, relaxed 32 placings, and has a work of separation of 1.33 J/m² for this one", "TbTe ends, before relaxing and in one cell of its face, in TbTe, TbTe at 3.1 Å", "Ni₃Sn₄ ends, before relaxing and in one cell of its face, in NiSn, Sn at 0.7 Å, Ni at 1.7 Å, Sn at 2.6 Å", "the potential has no spin, and was given Y in place of Tb"], "other_endings": [], "bonding": "shortest distance across 2.62 Å (Ni–Tb, the film's atom first); contacts within 1.17 times their covalent radii and 0.7 Å of both atoms' shortest: Ni–Tb 5.3 per nm² at 2.62–3.55 Å, Ni–Te 1.3 per nm² at 2.68 Å, Sn–Tb 9.3 per nm² at 3.00–3.68 Å", "structure": {"cell_A": [[8.691, 0.0, 0.0], [0.0, 8.691, 0.0], [0.0, 0.0, 40.32]], "symbols": "Tb Te Tb Te Tb Te Tb Te Tb Te Tb Te Tb Te Tb Te Tb Te Tb Te Tb Te Tb Te Tb Te Tb Te Tb Te Tb Te Ni Sn Sn Ni Sn Sn Ni Ni Sn Sn Ni Sn Sn Ni Ni Sn Sn Ni Sn Sn Ni Ni Sn Sn Ni Sn Sn Ni Ni Sn Sn Ni Sn Sn Ni Ni Sn Sn Ni Sn Sn Ni Ni Sn Sn Ni Sn Sn Ni Ni Sn Sn Ni Sn Sn Ni Ni Sn Sn Ni Sn Sn Ni", "substrate_atoms": 32, "positions_from_the_learned_potential_A": [[2.19, 2.13, 7.97], [0.02, 8.65, 7.34], [0.02, 8.65, 10.45], [2.19, 2.13, 10.9], [2.2, 2.14, 13.88], [0.04, 8.64, 13.85], [8.64, 8.68, 17.68], [2.3, 2.02, 16.97], [2.19, 6.48, 7.97], [0.02, 4.3, 7.34], [0.02, 4.3, 10.45], [2.19, 6.48, 10.9], [2.22, 6.47, 13.89], [0.03, 4.3, 13.92], [0.22, 4.1, 17.69], [2.17, 6.47, 16.92], [6.53, 2.13, 7.97], [4.36, 8.65, 7.34], [4.36, 8.65, 10.45], [6.54, 2.13, 10.9], [6.56, 2.11, 13.9], [4.37, 8.66, 13.76], [4.31, 8.68, 18.12], [6.53, 2.14, 16.92], [6.53, 6.48, 7.97], [4.36, 4.3, 7.34], [4.36, 4.3, 10.45], [6.54, 6.48, 10.9], [6.54, 6.5, 13.88], [4.38, 4.29, 13.85], [4.33, 4.37, 17.68], [6.49, 6.52, 16.86], [0.42, 6.8, 32.92], [0.76, 0.67, 32.98], [5.9, 1.32, 32.55], [7.55, 8.37, 31.52], [0.56, 6.67, 30.49], [8.66, 1.46, 29.98], [6.03, 1.2, 29.81], [7.18, 2.95, 28.19], [1.62, 8.5, 28.08], [6.85, 0.37, 27.45], [8.52, 7.38, 26.52], [7.29, 2.8, 25.58], [0.94, 0.46, 24.96], [6.97, 0.22, 24.85], [8.15, 1.97, 23.18], [5.47, 1.69, 23.09], [7.83, 8.09, 22.62], [0.81, 6.41, 21.61], [8.2, 1.88, 20.44], [1.85, 8.22, 20.1], [8.0, 7.98, 20.15], [3.31, 1.01, 32.92], [3.66, 3.57, 32.98], [0.1, 4.22, 32.55], [1.76, 2.57, 31.52], [3.46, 0.87, 30.49], [2.87, 4.36, 29.98], [0.24, 4.1, 29.81], [1.39, 5.84, 28.19], [4.52, 2.71, 28.08], [1.06, 3.27, 27.45], [2.73, 1.58, 26.52], [1.5, 5.69, 25.58], [3.84, 3.35, 24.96], [1.17, 3.12, 24.85], [2.32, 4.83, 23.18], [8.39, 4.6, 23.08], [2.0, 2.3, 22.34], [3.7, 0.6, 21.45], [2.42, 4.78, 20.44], [4.77, 2.45, 20.09], [2.02, 2.27, 19.66], [6.21, 3.91, 32.92], [6.55, 6.47, 32.98], [3.0, 7.12, 32.55], [4.65, 5.47, 31.52], [6.35, 3.77, 30.49], [5.76, 7.26, 29.98], [3.13, 6.99, 29.81], [4.28, 0.05, 28.19], [7.42, 5.61, 28.08], [3.95, 6.16, 27.45], [5.62, 4.48, 26.52], [4.4, 8.59, 25.58], [6.73, 6.25, 24.96], [4.07, 6.01, 24.85], [5.22, 7.77, 23.26], [2.61, 7.52, 23.09], [4.89, 5.15, 22.63], [6.57, 3.49, 21.61], [5.45, 7.53, 20.68], [7.6, 5.38, 20.09], [5.01, 4.99, 20.15]], "relaxed_positions_A": [[2.19, 2.13, 7.97], [0.02, 8.65, 7.34], [0.02, 8.65, 10.45], [2.19, 2.13, 10.9], [2.19, 2.13, 13.88], [0.03, 8.65, 13.86], [8.63, 8.68, 17.68], [2.27, 2.05, 16.99], [2.19, 6.48, 7.97], [0.02, 4.3, 7.34], [0.02, 4.3, 10.45], [2.19, 6.48, 10.9], [2.21, 6.47, 13.87], [0.02, 4.3, 13.99], [0.14, 4.18, 17.61], [2.17, 6.51, 16.92], [6.53, 2.13, 7.97], [4.36, 8.65, 7.34], [4.36, 8.65, 10.45], [6.54, 2.13, 10.9], [6.54, 2.12, 13.87], [4.36, 8.66, 13.79], [4.33, 8.67, 18.05], [6.5, 2.15, 16.92], [6.53, 6.48, 7.97], [4.36, 4.3, 7.34], [4.36, 4.3, 10.45], [6.54, 6.48, 10.9], [6.53, 6.49, 13.86], [4.37, 4.3, 13.86], [4.33, 4.38, 17.68], [6.48, 6.53, 16.84], [0.44, 6.78, 32.92], [0.78, 0.65, 32.98], [5.92, 1.3, 32.54], [7.57, 8.34, 31.52], [0.58, 6.65, 30.48], [8.68, 1.44, 29.97], [6.05, 1.18, 29.81], [7.2, 2.93, 28.19], [1.64, 8.48, 28.07], [6.87, 0.35, 27.45], [8.54, 7.36, 26.51], [7.31, 2.78, 25.58], [0.96, 0.43, 24.95], [6.99, 0.2, 24.84], [8.15, 1.97, 23.16], [5.46, 1.7, 23.08], [7.84, 8.09, 22.6], [0.81, 6.4, 21.59], [8.2, 1.87, 20.43], [1.88, 8.22, 20.11], [8.02, 7.95, 20.13], [3.33, 0.99, 32.92], [3.67, 3.55, 32.98], [0.12, 4.2, 32.54], [1.77, 2.55, 31.52], [3.48, 0.85, 30.48], [2.89, 4.34, 29.97], [0.25, 4.07, 29.81], [1.4, 5.82, 28.19], [4.54, 2.69, 28.07], [1.08, 3.25, 27.45], [2.75, 1.56, 26.51], [1.52, 5.67, 25.58], [3.86, 3.33, 24.95], [1.19, 3.09, 24.84], [2.32, 4.84, 23.16], [8.38, 4.61, 23.06], [2.0, 2.3, 22.33], [3.72, 0.58, 21.49], [2.43, 4.78, 20.43], [4.77, 2.42, 20.11], [2.01, 2.28, 19.65], [6.23, 3.89, 32.92], [6.57, 6.45, 32.98], [3.02, 7.1, 32.54], [4.67, 5.45, 31.52], [6.37, 3.75, 30.48], [5.78, 7.24, 29.97], [3.15, 6.97, 29.81], [4.3, 0.03, 28.19], [7.43, 5.59, 28.07], [3.97, 6.14, 27.45], [5.64, 4.46, 26.51], [4.42, 8.57, 25.58], [6.75, 6.23, 24.95], [4.09, 5.99, 24.84], [5.24, 7.75, 23.22], [2.6, 7.52, 23.08], [4.89, 5.14, 22.6], [6.58, 3.48, 21.59], [5.45, 7.53, 20.62], [7.63, 5.35, 20.09], [5.04, 4.97, 20.13]], "largest_force_eV_per_A": 0.042}, "notes_on_the_results": {"warnings": ["In the joined cell, through much of the slab of TbTe, some distances between neighbours have changed by about 0.3 Å beyond any strain, so it may no longer have the structure that is named."]}, "run_times": ["structure search with the learned potential PET-MAD and D3 (95 atoms): 111 s on 16 vCPUs (AMD EPYC).", "r²SCAN+rVV10 relaxation of a slab in our DFT code, 3 runs (32 to 95 atoms): 39 to 247 s each on 16 vCPUs (AMD EPYC, Intel Xeon).", "r²SCAN+rVV10 single point of a slab in our DFT code, 3 runs (32 to 95 atoms): 14 to 533 s each on 16 vCPUs (AMD EPYC, Intel Xeon)."]}